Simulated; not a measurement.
{"formula": "Hf3Co2Ni", "space_group": "Cmmm", "property": "magnetic moments under pressure", "method": {"name": "r²SCAN, from cells of slightly less and more volume with the shape and atoms relaxed, at 0 K", "program": "dft", "known_error": "In our tests of r²SCAN on three strongly magnetic metals, the net moment's fall with pressure was within 12% of the measured one in two of them, but three times too small in YFe₂, and in 29 crystals whose d ln m/d ln V was 1 or more, another meta-GGA found no magnetic order in half, and typically differed by a factor of two in the rest."}, "notes": ["The values leave out spin–orbit coupling.", "The remaining notes are on the crystal's structure and ground state.", "r²SCAN puts the magnetic metals Cr, Fe and Co too low in energy beside many of their compounds, so one that has been made can seem unstable, most of all where that element is among its competing phases.", "r²SCAN can give a metal moments that are too large, or that the real one lacks, and can choose the wrong order."], "caution": "Some of these results are doubtful; see the notes after them.", "values": {"log_moment_slope_with_log_volume": 1.55, "hydrostatic_bulk_modulus_GPa": 152}, "structure": {"cell": {"a": 4.482, "b": 13.458, "c": 3.159}, "sites": [["Hf", "2a", 0, 0, 0], ["Hf", "4i", 0, 0.3331, 0], ["Co", "4j", 0, 0.1668, 0.5], ["Ni", "2c", 0.5, 0, 0.5]], "relaxed_in": "r²SCAN", "starting_structure": "a calculated one from the Alexandria database"}, "ground_state": {"method": "r²SCAN", "program": "dft", "energy_above_hull_meV_per_atom": 61, "magnetic_order": "ferrimagnetic", "kind_of_order_is_decided_in_this_method": false}, "notes_on_the_results": {"notes": ["With 2% less and more volume (steps of 0.02 in ln V), and the shape and atoms relaxed, in the same magnetic order, the pressure changes by +3.17 and −2.92 GPa, which is a bulk modulus of 152 GPa. Each 1% of volume changes a by 0.33%, b by 0.33% and c by 0.34%.", "The integral of the spin density's size, which is 0.72 μB per atom, changes by −3.16% when squeezed and by +3.03% when stretched, so d ln m/d ln V is 1.55. The net moment changes by −0.046 and +0.041 μB per formula unit.", "Its elastic constants didn't settle whether the structure is mechanically stable, and these results are for it with its symmetry kept.", "The remaining notes are on the crystal's structure and ground state.", "The magnetic order is undecided, since the lowest states are too close to rank with confidence.", "In its magnetic order, a distortion shifts atoms by up to 0.02 Å, which is averaged out in the structure that is given."]}, "run_times": {"this_property": ["r²SCAN relaxation in a fixed cell, 6 runs (12 atoms, 468 k-points, spin-polarised): from 48 s (4 steps) to 2.6 min (3 steps) on 16 vCPUs, summing to 8.9 min."]}}